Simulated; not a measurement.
{"formula": "EuF2", "space_group": "Fm-3m", "property": "surface energy and work function", "of": {"face": "(1 1 0)", "termination": "EuF2, with EuF2 at 2.05 Å beneath it as cut"}, "method": {"name": "r²SCAN on a slab", "program": "dft", "known_error": "In our r²SCAN tests on four faces of Fe and Ni, work functions were 0.25 to 1.0 eV too low, and Fe's mean surface energy matched measurement; other magnets' are untested."}, "notes": ["The slab was started in the crystal's magnetic order, and no other was tried at the face.", "The surface stress is rough: in our test on one face of a metal, it went from 0.8 to 1.9 N/m with the mesh and the thickness.", "The moments are sizes, for each element's outermost atoms, however deep those lie. Each is within a sphere whose radius is about 0.4 of its atom's shortest bond, so a change in that bond at the face changes the value by that alone.", "The cut breaks 16.8 Eu–F (2.51 Å) bonds per nm², for the two new faces together.", "The slab is bare and stoichiometric. A learned potential (PET-OMat) chose its cut and starting positions, from which r²SCAN relaxed it. A reconstruction may have been missed, and no other thickness was tried.", "The remaining notes are on the crystal's structure and ground state.", "r²SCAN can make the volume of a compound of divalent Eu 5% too small.", "Going by its formulas, the lowest mixture of competing phases holds more trivalent Eu than the crystal does. r²SCAN binds that ion too weakly, and so puts the crystal too low against that mixture, by up to about 60 meV per atom.", "r²SCAN puts europium's filled 4f states too high, so the real gap may be much wider than r²SCAN's.", "r²SCAN can choose the wrong magnetic order, or give one to a crystal that really has none."], "caution": "Some of these results are doubtful; see the notes after them.", "values": {"surface_energy_J_per_m2": 0.6, "work_function_eV": 1.78, "tensile_surface_stress_averaged_over_directions_N_per_m": 0.5, "outer_atoms_move_out_from_slab_middle_A": {"Eu": -0.13, "F": -0.1}, "moment_within_spheres_of_topmost_atoms_μB": {"Eu": 6.74}, "their_moment_within_spheres_in_the_crystal_μB": {"Eu": 6.78}}, "structure": {"cell": {"a": 5.807}, "sites": [["Eu", "4a", 0, 0, 0], ["F", "8c", 0.25, 0.25, 0.25]], "relaxed_in": "r²SCAN", "starting_structure": "a measured one from the Crystallography Open Database", "slab": {"atoms": 15, "thickness_A": 10.3, "surface_cell": {"a": 4.11, "b": 5.81, "gamma": 90.0}}}, "ground_state": {"method": "r²SCAN", "program": "dft", "energy_above_hull_meV_per_atom": 0, "magnetic_order": "ferromagnetic", "kind_of_order_is_decided_in_this_method": false}, "notes_on_the_results": {"notes": ["Those differ slightly, which adds to the error of any difference between the runs, and can by itself fail a check.", "Another cut of this face gives 0.55 J/m².", "The remaining notes are on the crystal's structure and ground state.", "The magnetic order is undecided, since the lowest states are too close to rank with confidence.", "The gap depends on the order: in r²SCAN and on the same k-points, another state, with opposed spins and no net moment, has a gap of 0.30 eV."]}, "run_times": {"this_property": ["The learned potential PET-OMat, first guess at the structure, which DFT may not use (3 atoms): 13 s on 4 vCPUs (AMD EPYC).", "The learned potential PET-OMat, screening and relaxations of candidate slabs, 3 runs (at most 96 atoms): from 19 s (1 face) to 64 s (7 faces) on 16 vCPUs (AMD EPYC), summing to 1.7 min.", "r²SCAN relaxation in a fixed cell, 4 runs (spin-polarised, cell with vacuum): from 22 s (12 atoms, 81 k-points, 5 steps) to 3.7 min (30 atoms, 36 k-points, 4 steps) on 16 vCPUs (Intel Xeon), summing to 5.6 min.", "r²SCAN single point, 4 runs (spin-polarised): from 35 s (12 atoms, 196 k-points, cell with vacuum) to 75 s (6 atoms, 2,240 k-points) on 16 vCPUs (Intel Xeon), summing to 4.0 min.", "r²SCAN single point, 2 runs (3 atoms, spin-polarised): 45 s (3,920 k-points) and 2.9 min (4,480 k-points) on 4 vCPUs (Intel Xeon).", "r²SCAN single point with band energies (12 atoms, 196 k-points, bands at 16 k-points, spin-polarised, cell with vacuum): 41 s on 16 vCPUs (Intel Xeon).", "r²SCAN single point, 2 runs (spin-polarised, cell with vacuum): 2.5 min (15 atoms, 140 k-points) and 12 min (30 atoms, 70 k-points) on 16 vCPUs (Intel Xeon).", "Together these used 7.4 vCPU-hours.", "These runs were for 4 cuts of its faces together."]}}